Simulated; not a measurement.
{"formula": "SrLaAgAu", "space_group": "Amm2", "property": "optical response and colour of a metal", "method": {"name": "r²SCAN", "program": "dft", "known_error": "In our tests on 21 metals, its reflectance near 633 nm missed the measured one by 4 percentage points in the median, but by 19 to 28 in copper, TiN and AuAl₂, and in an earlier test by 38 in VN."}, "notes": ["The spectrum is that of independent particles, without local fields or spin–orbit coupling. The free electrons' damping isn't calculated, but taken as 0.1 eV. The transitions between bands are smeared by 0.1 eV, and their lifetimes, which would smooth peaks and dips, are left out.", "A reflectance is a flat surface's at normal incidence, and the colour is that of its mirror reflection in daylight. They and ε are means over polarisations. The film is free-standing and has that mean ε, and the sunlight is AM1.5G. The sphere is far smaller than the wavelength, and a value for a range is a mean over photon energy. The dip is the lowest clear local minimum from 390 to 750 nm, and its place is only rough.", "r²SCAN puts the filled d bands of Ag and Au too high, so any transitions from them begin too low, in a true metal by some tenths of an eV. r²SCAN misplaces the f levels of La, so the transitions from or to them are unreliable.", "The lowest plasmon is taken as the first energy at which ε₁ rises through zero with an ε₂ under 2, or under 5 if that zero is sharp. The strongest peak of energy loss can lie far higher. Over 8 eV ε₁ often grazes zero, so the plasmon can be many eV wide, and another zero could have counted. Its energy hasn't been tested against measurement."], "values": {"unscreened_plasma_energy_of_free_electrons_eV": 3.73, "least_unscreened_plasma_energy_over_polarisations_eV": 2.85, "polarisation_of_plasmon_and_onset": "along a", "lowest_plasmon_eV": 10.74, "interband_onset_eV": null, "reflectance_percent": {"450 nm": 47, "550 nm": 47, "633 nm": 59, "650 nm": 61}, "permittivity_at_633_nm": {"ε1": -5.8, "ε2": 8.0}, "dip_in_reflectance": {"wavelength_nm": 480, "reflectance_percent": 46}, "interband_ε2": {"0.5 eV": 81, "0.75 eV": 53, "1 eV": 31, "1.25 eV": 20, "1.5 eV": 13, "2 eV": 7.6, "3 eV": 6.3, "5 eV": 5.3}, "plasmonic_quality_−ε1/ε2_at_633_nm": 0.73, "colour_CIELAB": {"L*": 76, "a*": 7, "b*": 3, "C*": 7}, "sunlight_absorbed_by_an_opaque_piece_percent": 37, "daylight_through_a_10_nm_film_percent": 46, "width_of_hyperbolic_range_eV": 0.0, "absorption_of_a_small_sphere_in_water_um2_per_um3": {"400 to 700 nm": 34, "700 to 1350 nm": 6.4}, "mean_interband_ε2_from_800_to_2500_nm": 37}, "structure": {"cell": {"a": 4.824, "b": 4.131, "c": 11.652}, "sites": [["Sr", "2a", 0, 0, 0], ["La", "2b", 0.5, 0, 0.2731], ["Ag", "2b", 0.5, 0, 0.5629], ["Au", "2a", 0, 0, 0.7221]], "relaxed_in": "r²SCAN", "starting_structure": "a calculated one from the Alexandria database"}, "ground_state": {"method": "r²SCAN", "program": "dft", "energy_above_hull_meV_per_atom": 47, "magnetic_order": "none"}, "notes_on_the_results": {"notes": ["The free electrons' plasma energy is 3.73 eV (4.4 along a, 3.7 along b and 2.8 along c). The plasmon is given for light polarised along a, where the crystal conducts best. That polarisation's ε₁ first rises through zero at 3.40 eV, but with an ε₂ of 3.5 that is too damped to count as a plasmon. With such a loss a zero counts only if its width is under a fifth of its energy, and this one's width is 0.82 eV. The lowest zero that is sharp, or has little loss, is the plasmon at 10.74 eV. By axis, the lowest plasmons are: none under 8 eV (a zero at 3.40 eV is too damped) along a, none under 8 eV (a zero at 3.64 eV is too damped) along b and 4.21 eV (a zero at 0.27 eV is too damped) along c.", "Up to 8 eV, the mean ε₂ of the transitions between bands has a local peak of 5.3 at 4.9 eV. For light polarised along a, the ε₂ of the transitions between bands is already over 1 at 0.3 eV, the lowest energy that is looked at, so no onset is given. A clear window, in which it stays under 1 just above the plasmon, is looked for only where the plasmon lies under 5 eV.", "At 633 nm, depending on the polarisation, it reflects 56% along a, 63% along b and 57% along c, a contrast of 7 points.", "Between 0.5 and 5 eV, a small sphere of it in water absorbs with its most prominent peak at 3.24 eV, where its cross-section for each volume is 78 μm² per μm³ and ε is −1.9 + 3.0i for the polarisation that absorbs most. The sphere's plasmon needs ε₁ near −3.5 and a small ε₂.", "From 3.40 eV to 4.20 eV, ε₁ is negative for one polarisation and positive for another, and that is the widest of several such stretches. But to count as hyperbolic it has to be larger in size than ε₂ in both, and no such range is 0.05 eV wide. Within that stretch it comes nearest at 3.75 eV, where ε is 1.6 + 4.3i along a, 0.87 + 3.1i along b and −1.2 + 3.2i along c."]}, "run_times": {"this_property": ["r²SCAN single point with independent-particle optics (4 atoms, 540 k-points, 270-point k-mesh for the optics, 81 bands, k·p interpolation between the k-points): 52 s on 4 vCPUs (AMD EPYC)."]}}